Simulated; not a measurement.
{"formula": "CrO(PO4)", "space_group": "Cc", "property": "magnetic ordering temperature, exchange couplings and magnons", "method": {"name": "r²SCAN+U (U = 1 eV on Cr) fit to collinear orders' energies, with a classical Monte Carlo", "program": "The DFT code and UppASD 6.0.2", "known_error": "On oxides and fluorides with a U it was mostly too low, and came within a quarter of the measured ordering temperature for 7 of 9 in our first test but only 1 of 11 in a second, where it gave 0.1 to 2 times the measured one, and it was far too high for a ferromagnetic iodide."}, "notes": ["These values belong to the calculated collinear order, which may well not be the real one, and another order would have others.", "The couplings are from the energies of collinear orders, with the relaxed crystal held. 21 runs were made, in cells of up to 28 atoms. The k-meshes have 30 to 75 points.", "The model leaves out anisotropy, which can hold a collinear order against a small gain.", "The Curie–Weiss temperature is much rougher than an ordering temperature, and can have the wrong sign where couplings compete.", "A coupling's neighbours are the number of such pairs that an atom of its first site has, on average.", "With the same couplings, quantum spins S would have mean-field and Curie–Weiss temperatures (S + 1)/S times as large as these classical ones.", "With a U the couplings and magnons may still be too strong. Classical spins order too low, which can hide that in the temperature.", "The remaining notes are on the crystal's structure and ground state.", "In our tests on oxides, the gap in r²SCAN with a U missed measured ones by 0.5 eV on average, and was about as often too wide as too narrow.", "r²SCAN+U can choose the wrong magnetic order, or give one to a crystal that really has none."], "caution": "Some of these results are doubtful; see the notes after them.", "structure": {"cell": {"a": 7.198, "b": 6.843, "c": 7.162, "beta": 113.54}, "sites": [["Cr", "4a", 0, 0.2228, 0], ["P", "4a", 0.1995, 0.3777, 0.7025], ["O", "4a", 0.0485, 0.5098, 0.5384], ["O", "4a", 0.0826, 0.2379, 0.7847], ["O", "4a", 0.1827, 0.1407, 0.1811], ["O", "4a", 0.3041, 0.2394, 0.6044], ["O", "4a", 0.3577, 0.4958, 0.8725]], "relaxed_in": "r²SCAN+U (U = 1 eV on Cr)", "starting_structure": "a calculated one from the Open Quantum Materials Database"}, "values": {"neel_temperature_K": null, "mean_field_temperature_K": null, "curie_weiss_temperature_K": -8.7, "model_keeps_the_order": false, "magnon_bandwidth_meV": null, "mean_spins_with_what_they_induce_μB": {"Cr": 1.0}, "chief_couplings": [{"pair": "Cr–Cr", "distance_Å": 3.95, "neighbours": 2, "spins": "opposed", "J_meV": 0.14}, {"pair": "Cr–Cr", "distance_Å": 4.7, "neighbours": 2, "spins": "parallel", "J_meV": 0.68}, {"pair": "Cr–Cr", "distance_Å": 4.97, "neighbours": 2, "spins": "opposed", "J_meV": -2.18}, {"pair": "Cr–Cr", "distance_Å": 4.97, "neighbours": 2, "spins": "opposed", "J_meV": 0.52}, {"pair": "Cr–Cr", "distance_Å": 5.22, "neighbours": 2, "spins": "parallel", "J_meV": -0.31}, {"pair": "Cr–Cr", "distance_Å": 6.02, "neighbours": 2, "spins": "opposed", "J_meV": -0.07}, {"pair": "Cr–Cr", "distance_Å": 6.84, "neighbours": 2, "spins": "parallel", "J_meV": 0.02}, {"pair": "Cr–Cr", "distance_Å": 7.16, "neighbours": 2, "spins": "parallel", "J_meV": 0.0}, {"pair": "Cr–Cr", "distance_Å": 7.44, "neighbours": 2, "spins": "opposed", "J_meV": 0.07}, {"pair": "Cr–Cr", "distance_Å": 7.44, "neighbours": 2, "spins": "opposed", "J_meV": 0.01}, {"pair": "Cr–Cr", "distance_Å": 7.87, "neighbours": 2, "spins": "parallel", "J_meV": 0.01}]}, "ground_state": {"method": "r²SCAN+U", "program": "dft", "energy_above_hull_meV_per_atom": 32, "magnetic_order": "antiferromagnetic"}, "notes_on_the_results": {"notes": ["They are fitted to E = −Σ J e·e over pairs of unit vectors, so a positive J favours parallel spins. There are 11 couplings, out to 7.9 Å, which take in those of longer bonds. The fit has no separate term for 4 bonds within that reach, the shortest at 7.20 Å, so their couplings are either missing or taken in by others. The fit misses the energies by 0.00 meV per spin, where those energies span 4.1 meV per spin.", "All of one atom's couplings add up to: Cr +3.81 meV. In such a sum each counts as positive where it favours this order. In the model, parallel spins lie 3.0 meV per spin above this order, with the structure held.", "Cooled in UppASD, the model ends in a spiral or canted state, 0.90 meV per spin below this order. That gain is 32.1% of the cooled state's energy. In that state the Cr–Cr pairs at 4.70 Å that are parallel in this order have a mean cosine of +0.35, and the Cr–Cr pairs at 4.97 Å that are opposed in this order have a mean cosine of 0.00.", "In a classical Monte Carlo (UppASD) the cooled state orders at 8.7 K, against 22 K in mean field. Since that state isn't the collinear order that was calculated, neither of its temperatures is given as a value.", "The remaining notes are on the crystal's structure and ground state.", "Another structure of this formula, one from the Materials Project in space group P4/n, lies 5 meV per atom below the crystal."]}, "run_times": {"this_property": ["r²SCAN+U single point, 20 runs (spin-polarised): from 11 s (14 atoms, 75 k-points) to 25 s (28 atoms, 36 k-points) on 16 vCPUs (AMD EPYC), summing to 5.3 min.", "r²SCAN+U single point (14 atoms, 75 k-points, spin-polarised): 21 s on 4 vCPUs (AMD EPYC).", "UppASD, classical Heisenberg Monte Carlo temperature scan with the model's ground state (4 spins and 44 couplings per cell, supercells of some thousands of spins): 62 s on 16 vCPUs (AMD EPYC).", "Together these used 1.7 vCPU-hours."]}}